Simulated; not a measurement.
{"formula": "Ti8O15", "space_group": "P-1", "property": "electronic permittivity and Born charges", "method": {"name": "HSE06 perturbation theory, with the ions held, on the structure from r²SCAN+U (U = 1.4 eV on Ti), in its magnetic order", "program": "dft", "known_error": "In our tests of HSE06 on 15 magnetic insulators, beside four in which it gave no value or didn't finish, the electronic permittivity was typically 6% from the measured one, and no crystal's mean error was much over 10%, except in two compounds of Eu, whose values were 20 and 51% too high."}, "notes": ["The indices and the reflectance, at normal incidence, hold well below the gap and above the vibrations, and the polarisability is by Clausius and Mossotti's relation. A single permittivity is a mean over directions, and the single index and the reflectance follow from the mean electronic permittivity. The principal indices are listed lowest first, and the birefringence is their spread.", "Tensors have x along a and y in the plane of a and b, and a Born tensor is that of the atom at its site's listed position, with a row for each direction of the field. An element's sites are numbered in the structure's order.", "The structure's stability wasn't tested in HSE06.", "The remaining notes are on the crystal's structure and ground state.", "r²SCAN+U can choose the wrong magnetic order, or give one to a crystal that really has none.", "A U can give moments to a compound with one d electron that really has none, as it does the metal SrVO₃, and VO₂, whose ions really pair."], "caution": "Some of these results are doubtful; see the notes after them.", "values": {"electronic_permittivity": 6.78, "refractive_index": 2.6, "principal_refractive_indices": [2.345, 2.425, 2.993], "birefringence": 0.648, "reflectance_below_the_gap": 0.198, "electronic_polarisability_Å3_per_formula_unit": 38.4, "electronic_permittivity_tensor": [[6.92, 1.27, -0.95], [1.27, 6.68, -1.03], [-0.95, -1.03, 6.74]], "born_charges_e": [{"site": "Ti1", "mean": 5.68, "tensor": [[5.98, -0.83, -0.3], [0.03, 5.92, 0.46], [-0.71, 0.16, 5.15]]}, {"site": "Ti2", "mean": 5.8, "tensor": [[5.7, 1.31, -0.31], [0.49, 5.78, -0.53], [0, -0.77, 5.93]]}, {"site": "Ti3", "mean": 5.38, "tensor": [[5.44, 1.1, -0.26], [0.43, 5.69, -0.36], [-0.53, -0.34, 5.01]]}, {"site": "Ti4", "mean": 3.2, "tensor": [[3.17, -0.62, 1.52], [-0.13, 2.6, 0.51], [1.54, 1.29, 3.84]]}, {"site": "Ti5", "mean": 6.12, "tensor": [[6.42, 1.53, -0.15], [1.03, 5.61, -0.49], [0.06, -0.47, 6.34]]}, {"site": "Ti6", "mean": 3.89, "tensor": [[3.98, -1.61, -0.34], [-1.26, 4.33, 0.91], [0.03, 0.63, 3.36]]}, {"site": "Ti7", "mean": 6.25, "tensor": [[6.11, 0.71, -1.09], [0.59, 6.85, -0.39], [-1.28, -1.16, 5.78]]}, {"site": "Ti8", "mean": 6.35, "tensor": [[6.45, 0.71, -0.18], [1.4, 5.63, -0.91], [-0.96, -0.59, 6.97]]}, {"site": "O1", "mean": -3.18, "tensor": [[-3.34, -1.41, -1.09], [-1.61, -2.54, -0.21], [-0.62, 0.27, -3.65]]}, {"site": "O2", "mean": -2.02, "tensor": [[-2.16, 0.1, -2.18], [-0.37, -1.07, -1.26], [-1.15, -0.38, -2.82]]}, {"site": "O3", "mean": -3.02, "tensor": [[-4.57, -1.68, -0.22], [-1.9, -1.9, -0.15], [0.61, -0.44, -2.6]]}, {"site": "O4", "mean": -3.05, "tensor": [[-2.74, 0.14, 1.07], [1.09, -4.47, -0.13], [0.94, 0.2, -1.94]]}, {"site": "O5", "mean": -3.3, "tensor": [[-3.93, 1.07, 1.82], [-0.04, -3.2, 0.67], [1.91, 0.05, -2.76]]}, {"site": "O6", "mean": -3.02, "tensor": [[-2.92, -0.02, 1.12], [0.89, -4.27, 0.14], [0.59, 0.8, -1.88]]}, {"site": "O7", "mean": -3.16, "tensor": [[-2.74, 0.45, 1.05], [1.31, -4.57, -0.08], [1.15, 0.5, -2.18]]}, {"site": "O8", "mean": -2.89, "tensor": [[-2.89, -1.26, 0.25], [-1.2, -2.18, 0.95], [0.17, 0.84, -3.6]]}, {"site": "O9", "mean": -3.18, "tensor": [[-3.16, -1.28, -0.28], [-1.42, -2.44, 0.38], [-0.65, 0.46, -3.93]]}, {"site": "O10", "mean": -2.87, "tensor": [[-1.59, -0.33, -0.1], [0.31, -3.91, 0.13], [-0.11, 0.46, -3.12]]}, {"site": "O11", "mean": -2.27, "tensor": [[-2.1, -0.14, -0.99], [0.01, -1.12, -0.16], [-2.4, -1.04, -3.59]]}, {"site": "O12", "mean": -3.22, "tensor": [[-3.24, -1.24, -0.75], [-1.53, -2.61, 0.52], [-0.11, 0.93, -3.82]]}, {"site": "O13", "mean": -2.31, "tensor": [[-2.18, 1.49, -0.19], [0.69, -2.6, 0.14], [0.09, -0.08, -2.16]]}, {"site": "O14", "mean": -2.17, "tensor": [[-2.11, 1.02, 0.06], [1.13, -2.3, -0.54], [0.12, -0.97, -2.1]]}, {"site": "O15", "mean": -3.01, "tensor": [[-3.58, 0.79, 1.55], [0.07, -3.23, 0.4], [1.33, -0.35, -2.23]]}]}, "structure": {"cell": {"a": 5.562, "b": 7.135, "c": 13.422, "alpha": 100.69, "beta": 96.26, "gamma": 108.39}, "sites": [["Ti", "2i", 0.0088, 0.3121, 0.3084], ["Ti", "2i", 0.0313, 0.8199, 0.3134], ["Ti", "2i", 0.2697, 0.2775, 0.9519], ["Ti", "2i", 0.274, 0.7748, 0.9489], ["Ti", "2i", 0.327, 0.3924, 0.5628], ["Ti", "2i", 0.3278, 0.894, 0.5682], ["Ti", "2i", 0.3577, 0.5361, 0.1819], ["Ti", "2i", 0.3593, 0.0328, 0.1759], ["O", "2i", 0.0021, 0.6453, 0.8376], ["O", "2i", 0.0482, 0.2802, 0.4455], ["O", "2i", 0.068, 0.858, 0.0514], ["O", "2i", 0.085, 0.4452, 0.653], ["O", "2i", 0.1064, 0.0654, 0.2573], ["O", "2i", 0.2319, 0.1416, 0.611], ["O", "2i", 0.2663, 0.7671, 0.218], ["O", "2i", 0.2829, 0.326, 0.8216], ["O", "2i", 0.3001, 0.9299, 0.4219], ["O", "2i", 0.3073, 0.5495, 0.0258], ["O", "2i", 0.3506, 0.8553, 0.7173], ["O", "2i", 0.3788, 0.4815, 0.3124], ["O", "2i", 0.409, 0.2627, 0.1074], ["O", "2i", 0.4217, 0.0587, 0.9218], ["O", "2i", 0.4292, 0.6519, 0.524]], "relaxed_in": "r²SCAN+U (U = 1.4 eV on Ti)", "starting_structure": "a measured one from the Crystallography Open Database"}, "ground_state": {"method": "r²SCAN+U", "program": "dft", "energy_above_hull_meV_per_atom": 5, "magnetic_order": "antiferromagnetic", "kind_of_order_is_decided_in_this_method": false}, "notes_on_the_results": {"notes": ["Where the gap without exact exchange is narrow or closed, as it is here, HSE06's electronic permittivity can be far off.", "The remaining notes are on the crystal's structure and ground state.", "Against the structure on which the magnetic orders were first compared, the lowest one's relaxation shifts atoms by up to 0.10 Å."]}, "run_times": {"this_property": ["HSE06 single point (46 atoms, 24 k-points, spin-polarised): 6.1 min on 16 vCPUs (AMD EPYC).", "HSE06 DFPT permittivity and Born charges with their ground state (46 atoms, 24 k-points, spin-polarised): 4.1 h on 32 vCPUs (AMD EPYC).", "Together these used 134 vCPU-hours."]}}